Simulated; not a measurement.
{"formula": "LaV2O6(IO3)", "space_group": "Pbcm", "property": "Bader charges", "method": {"name": "r²SCAN, with Bader's analysis of the density", "program": "our DFT code", "known_error": "In our tests on over 100 crystals, our DFT code's and VASP's mean charges of an element differed by 0.01 e in the median, and by about 0.3 e at most, in perchlorates, where our DFT code's match a calculation with all the electrons."}, "notes": ["Sites are numbered by element in the order of the structure's list, and are given only where an element's atoms differ by 0.05 e or more.", "A Bader charge is not an oxidation state: in a salt it's usually smaller, and in an alloy it also counts how the atoms share the space.", "Our own script averages the atoms' charges, and gives any maximum of the density on a bond between two like atoms of a non-metal or metalloid to those atoms.", "The values leave out spin–orbit coupling.", "The remaining notes are on the crystal's structure and ground state.", "In our tests on thirteen oxides of pentavalent V, the gap in r²SCAN was from 13% narrower than the measured one to 30% wider, and more often wider."], "values": {"mean_charges_e": {"La": 2.33, "V": 2.3, "I": 2.74, "O": -1.08}, "charges_of_unlike_sites_e": {"O1": -1.14, "O2": -0.94, "O3": -0.96, "O4": -1.16, "O5": -1.15, "O6": -1.18, "O7": -0.98}, "mean_basin_volumes_Å3": {"La": 17.8, "V": 7.2, "I": 15.3, "O": 15.7}}, "structure": {"cell": {"a": 7.105, "b": 14.63, "c": 7.285}, "sites": [["La", "4d", 0.1521, 0.0485, 0.25], ["V", "4c", 0.4726, 0.25, 0], ["V", "4d", 0.1789, 0.7711, 0.25], ["I", "4d", 0.2961, 0.4421, 0.25], ["O", "4c", 0.7442, 0.25, 0], ["O", "4d", 0.0095, 0.6951, 0.25], ["O", "4d", 0.0833, 0.8735, 0.25], ["O", "4d", 0.4619, 0.7768, 0.25], ["O", "4d", 0.4773, 0.9953, 0.25], ["O", "8e", 0.1761, 0.5082, 0.0718], ["O", "8e", 0.3404, 0.1591, 0.0416]], "relaxed_in": "r²SCAN", "starting_structure": "a measured one from the Crystallography Open Database"}, "ground_state": {"method": "r²SCAN", "program": "our DFT code", "energy_above_hull_meV_per_atom": 0, "magnetic_order": "none"}, "run_times": {"this_property": ["Our DFT code, r²SCAN single point with Bader charges (52 atoms, 48 k-points): 48 s on 16 vCPUs (AMD EPYC)."]}}